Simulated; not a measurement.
{"formula": "Ti2MoZn", "space_group": "P4/mmm", "property": "Bader charges", "method": {"name": "r²SCAN, with Bader's analysis of the density", "program": "our DFT code", "known_error": "In our tests on over 100 crystals, our DFT code's and VASP's mean charges of an element differed by 0.01 e in the median, and by about 0.3 e at most, in perchlorates, where our DFT code's match a calculation with all the electrons."}, "notes": ["A Bader charge is not an oxidation state: in a salt it's usually smaller, and in an alloy it also counts how the atoms share the space.", "Our own script averages the atoms' charges, and gives any maximum of the density on a bond between two like atoms of a non-metal or metalloid to those atoms.", "Electrons between the atoms, as in an electride, count as an atom's unless the density has a maximum there."], "values": {"mean_charges_e": {"Ti": 1.12, "Mo": -1.25, "Zn": -0.99}, "mean_basin_volumes_Å3": {"Ti": 11.2, "Mo": 21.4, "Zn": 19.0}}, "structure": {"cell": {"a": 3.219, "c": 6.046}, "sites": [["Ti", "2g", 0, 0, 0.238], ["Mo", "1c", 0.5, 0.5, 0], ["Zn", "1d", 0.5, 0.5, 0.5]], "relaxed_in": "r²SCAN", "starting_structure": "a calculated one from the Open Quantum Materials Database"}, "ground_state": {"method": "r²SCAN", "program": "our DFT code", "energy_above_hull_meV_per_atom": 0, "magnetic_order": "none"}, "run_times": {"this_property": ["Our DFT code, r²SCAN single point with Bader charges (4 atoms, 3,388 k-points): 23 s on 4 vCPUs (AMD EPYC)."]}}